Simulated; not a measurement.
{"formula": "LaNiSb", "space_group": "P6_3/mmc", "property": "phonon-limited electrical resistivity", "method": {"name": "An attempt at harmonic phonons and their coupling to the electrons by linear response in PBEsol, with spin–orbit coupling", "program": "dft", "known_error": "In our tests on 16 heavy metals it gave 0.6 to 1.3 times the measured resistivities, and typically 0.85 times."}, "notes": ["The second relaxation has no spin–orbit coupling.", "It's in PBEsol since we don't run r²SCAN's linear response with spin–orbit coupling."], "structure": {"cell": {"a": 4.396, "c": 8.54}, "sites": [["La", "2a", 0, 0, 0], ["Ni", "2c", "1/3", "2/3", 0.25], ["Sb", "2d", "1/3", "2/3", 0.75]], "relaxed_in": "r²SCAN", "starting_structure": "a calculated one from the Materials Project"}, "values": {"resistivity_300K_microohm_cm": null}, "ground_state": {"method": "r²SCAN", "program": "dft", "energy_above_hull_meV_per_atom": 55, "magnetic_order": "none"}, "notes_on_the_results": {"notes": ["No value is given. In PBEsol it has an imaginary harmonic phonon, of 5.6i meV at Γ. The crystal may distort, or be held by its atoms' own motion, or the functional may be wrong. In that phonon, Ni has 89% of the atoms' mean square displacement. That displacement is 100% along c. Of the mean square motion between Ni and its nearest neighbours (Sb), nearly all is across the bonds. For the linear response, the crystal was first relaxed again in PBEsol, where its volume is 3.7% smaller."]}, "run_times": {"this_property": ["PBEsol single point, 2 runs (6 atoms): 4 s (81 k-points) and 7 s (864 k-points) on 4 vCPUs (AMD EPYC).", "PBEsol relaxation (6 atoms, 405 k-points, 5 steps): 24 s on 4 vCPUs (Intel Xeon).", "PBEsol+SOC DFPT electron–phonon coupling with its ground state, Boltzmann resistivity and Eliashberg equations, stopped early after an imaginary phonon (6 atoms, 486 k-points, 18-point q-mesh): 4.3 min on 60 vCPUs (Intel Xeon).", "Together these used 4.4 vCPU-hours."]}}